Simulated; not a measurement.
{"formula": "Ti2RhPd2", "space_group": "Cmcm", "property": "electric field gradients and quadrupole couplings", "method": {"name": "r²SCAN", "program": "our DFT code", "known_error": "In our tests on 74 crystals, 83 quadrupole couplings of various elements lay typically 10% from the measured ones, and within 25% four times in five, though small ones can be far off."}, "notes": ["The gradients are for atoms at rest. Vzz is the tensor's principal value of largest size. A coupling is the size of eQVzz/h, for the isotope's tabulated quadrupole moment Q (Stone, IAEA, INDC(NDS)-0833, 2021).", "The gradient at Pd is what is left of large parts that cancel. In our repeats of gradients over 0.3 × 10²¹ V/m² that passed our other checks, our DFT code's and VASP's sizes differed by over a quarter at 3 of 36 sites of Pd and 12 of 55 of Pt."], "caution": "Some of these results are doubtful; see the notes after them.", "structure": {"cell": {"a": 14.6, "b": 4.541, "c": 4.541}, "sites": [["Ti", "8g", 0.1053, 0.2494, 0.25], ["Rh", "4c", 0, 0.7483, 0.25], ["Pd", "8g", 0.1936, 0.7491, 0.25]], "relaxed_in": "r²SCAN", "starting_structure": "a calculated one, made by putting other elements into a structure from the Materials Project or the Crystallography Open Database and relaxing it with the learned potential PET-OMat"}, "values": {"sites": {"Ti": {"Vzz_1e21_V_per_m2": 0.72, "asymmetry": 0.0, "Vzz_axis": "along a", "isotope": "49Ti", "quadrupole_coupling_size_MHz": 4.31, "highest_NQR_line_MHz": 0.923}, "Rh": {"Vzz_1e21_V_per_m2": -6.06, "asymmetry": 0.0}, "Pd": {"Vzz_1e21_V_per_m2": -7.92, "asymmetry": 0.0, "isotope": "105Pd", "quadrupole_coupling_size_MHz": 126, "highest_NQR_line_MHz": 37.9}}}, "ground_state": {"method": "r²SCAN", "program": "our DFT code", "energy_above_hull_meV_per_atom": 14, "magnetic_order": "none"}, "notes_on_the_results": {"notes": ["Among the atoms of Ti, Vzz lies along 2 different directions.", "At Rh and Pd, a coarser mesh of k-points may change the gradient by up to a quarter, or by 0.04 × 10²¹ V/m² where it is small.", "The remaining notes are on the crystal's structure and ground state.", "The crystal's structure is within 0.1 Å of space group I4/mmm."]}, "run_times": {"this_property": ["Our DFT code, r²SCAN single point with electric field gradients, 2 runs (10 atoms): 15 s (1,344 k-points) and 25 s (2,592 k-points) on 16 vCPUs (AMD EPYC)."]}}